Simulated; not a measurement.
{"formula": "C11H11NO3S2", "space_group": "P-1", "property": "Bader charges", "method": {"name": "r²SCAN+rVV10, with Bader's analysis of the density", "program": "our DFT code", "known_error": "In our tests on over 100 crystals, our DFT code's and VASP's mean charges of an element differed by 0.01 e in the median, and by about 0.3 e at most, in perchlorates, where our DFT code's match a calculation with all the electrons."}, "notes": ["Sites are numbered by element in the order of the structure's list, and are given only where an element's atoms differ by 0.05 e or more.", "A Bader charge is not an oxidation state: in a salt it's usually smaller, and in an alloy it also counts how the atoms share the space.", "Our own script averages the atoms' charges, and gives any maximum of the density on a bond between two like atoms of a non-metal or metalloid to those atoms."], "caution": "The crystal's structure or ground state is in some doubt; see the notes after the results.", "values": {"mean_charges_e": {"C": 0.03, "H": 0.09, "O": -0.73, "N": 0.35, "S": 0.23}, "charges_of_unlike_sites_e": {"C1": 0.95, "C2": -0.17, "C3": 0.01, "C4": -0.04, "C5": -0.01, "C6": -0.41, "C7": -0.02, "C8": 0.02, "C9": -0.18, "C10": 0.0, "C11": 0.22, "H1": 0.09, "H2": 0.12, "H3": 0.06, "H4": 0.07, "H5": 0.11, "H6": 0.08, "H7": 0.09, "H8": 0.11, "H9": 0.14, "H10": 0.08, "H11": 0.06, "O1": -1.19, "O2": -0.5, "O3": -0.5}, "mean_basin_volumes_Å3": {"C": 10.2, "H": 5.9, "O": 16.5, "N": 7.3, "S": 23.6}}, "structure": {"cell": {"a": 7.567, "b": 8.481, "c": 9.393, "alpha": 74.31, "beta": 84.95, "gamma": 77.49}, "sites": [["C", "2i", 0.0064, 0.0223, 0.2318], ["C", "2i", -0.0048, 0.5207, 0.1904], ["C", "2i", 0.022, 0.8624, 0.2039], ["C", "2i", 0.1623, 0.9102, 0.6902], ["C", "2i", 0.1462, 0.8183, 0.5905], ["C", "2i", 0.1797, 0.7804, 0.1492], ["C", "2i", 0.3333, 0.9317, 0.7169], ["C", "2i", 0.2981, 0.7481, 0.5191], ["C", "2i", 0.4679, 0.2869, 0.9597], ["C", "2i", 0.4879, 0.8556, 0.6517], ["C", "2i", 0.467, 0.765, 0.5533], ["H", "2i", 0.039, 0.4748, 0.6955], ["H", "2i", 0.0155, 0.3918, 0.1827], ["H", "2i", 0.1106, 0.3997, 0.8831], ["H", "2i", 0.0896, 0.2016, 0.7623], ["H", "2i", 0.0131, 0.8035, 0.5693], ["H", "2i", 0.3467, 1.0039, 0.7932], ["H", "2i", 0.3535, 0.2269, 1.0034], ["H", "2i", 0.2877, 0.6796, 0.4396], ["H", "2i", 0.3785, 0.1325, 0.3248], ["H", "2i", 0.4264, 0.3953, 0.8676], ["H", "2i", 0.5186, 0.3232, 1.0486], ["O", "2i", 0.1278, 0.1055, 0.1996], ["O", "2i", 0.2231, 0.3124, 0.4782], ["O", "2i", 0.3945, 0.3729, 0.6199], ["N", "2i", 0.3729, 0.3121, 0.5194], ["S", "2i", 0.2089, 0.5785, 0.1313], ["S", "2i", 0.3676, 0.873, 0.0998]], "relaxed_in": "r²SCAN+rVV10", "starting_structure": "a measured one from the Crystallography Open Database"}, "ground_state": {"method": "r²SCAN+rVV10", "program": "our DFT code", "energy_above_hull_meV_per_atom": 328, "magnetic_order": "none"}, "notes_on_the_results": {"notes": ["The remaining notes are on the crystal's structure and ground state.", "The crystal's relaxation moved far from the starting structure.", "Its volume ends 5% smaller than in the measured structure from which it began. The calculation leaves out thermal and zero-point expansion.", "In our tests on crystals of molecules, so narrow a gap in r²SCAN+rVV10 was typically 25 to 40% narrower than HSE06's, which may itself be too narrow."]}, "run_times": {"this_property": ["Our DFT code, r²SCAN+rVV10 single point with Bader charges (56 atoms, 75 k-points): 37 s on 16 vCPUs (Intel Xeon)."]}}